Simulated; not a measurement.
{"material": "TlCu2Se2", "space_group": "I4/mmm (139)", "method": "Plane-wave PAW DFT in our DFT code, on a perfect, fully ordered crystal, which may really be disordered, or stable only at another pressure or temperature. The main method, r²SCAN, relaxed it at 0 K within its space group, and searched its primitive cell for a lower electronic or magnetic state. Its Fermi surface is in r²SCAN, PBEsol, LAK (the meta-GGA of Lebeda, Aschebrock and Kümmel), HSE06 and r²SCAN with spin–orbit coupling, all from that structure and any moments, with no further search. Spin–orbit coupling is left out unless it's named. The interpolated bands were cut into sheets at a row of energies, for a thermal mean at 295 K, and Chambers's formula was summed over the electrons' semiclassical orbits on them, without magnetic breakdown. Except in any section on phonons, the scattering isn't calculated. Every state is assumed to have either the same mean free path λ or the same relaxation time, whose size then cancels from the weak-field Hall coefficient.", "definitions": "The Hall tensor R is that of E = (R B) × J, and is negative for electrons. Its mean is a third of its trace. The Hall density is 1/|eR|, from that mean, and counts the carriers only for a single round pocket. ρλ is the resistivity times an equal path, and its mean is that of the mean conductivity. The Hall mobility is the size of the mean R over the mean resistivity, so in an anisotropic metal it mixes directions. It's left out where the anisotropy is extreme, or puts it above the mobility for every choice of axes. The ballistic conductance is per area of the named plane. x lies along a, y in the plane of a and b, and z at right angles to both.", "tests": "Our tests, as shares of a Hall tensor's largest component (or of 0.5e-10 m³/C, if that is more), for assumed scattering: in the main method, finer meshes and sheets moved about 4,000 metals' tensors at 0 K by a median 0.3%, about one in 100 by over 10%, and the worst by 56%. Our own sum over the triangles stands in for the orbits where the usual sheets failed, where ρλ differs over tenfold between directions, or where the tensors at 0 and 295 K lie very far apart. In PBEsol, VASP with BoltzTraP2 repeated 131 cells of up to 8 atoms within a median 2.5% for equal paths and 5% for equal times, though a tenth were over about 20% off, and the worst 73%. The finer settings moved the mean transverse magnetoresistance at 100 T nm by a median 0.3% of itself and up to 20%, where it's over 0.001%. HSE06's k-mesh is twice as coarse as the others', and neither it nor the phonons' meshes were tested.", "lab_check": "Our Hall coefficients missed their lab check, which was fixed beforehand for equal paths. In 15 nonmagnetic compounds at room temperature, two of them silicides and none an aluminide, the main method's differed from the measured ones by a median 59%, with one sign wrong, and 5 of 14 elements' signs were wrong too. For equal times the compounds' differed by 57%, with no sign wrong. With the phonons' own scattering they differed by 39%, with no sign wrong, in the 14 that gave a value. Most of the measurements are of films or were read off figures, and three doubtful ones were left out. Other studies of three of our worst misses, which we looked for only afterwards, differ from those used by up to tenfold and lie nearer to ours, so these figures may overstate our errors up to twofold.", "series": ["Crystals in I4/mmm with 2 Cu, 1 Tl and 2 X in the primitive cell: Hall coefficients"], "doubts": ["Some of these results are doubtful; see the notes after them."], "with_the_phonons'_scattering": "Its phonons weren't calculated, so its stability is unchecked too.", "Hall_coefficient_at_295_K_for_assumed_scattering_1e-10_m3_C": {"r²SCAN": {"equal_mean_free_paths": {"field along a": 1.96, "field along c": 3.72, "mean": 2.55}, "equal_relaxation_times": {"field along a": 0.41, "field along c": 1.83, "mean": 0.884}}, "PBEsol": {"equal_mean_free_paths": {"field along a": 2.0, "field along c": 3.62, "mean": 2.54}, "equal_relaxation_times": {"field along a": 0.125, "field along c": 1.58, "mean": 0.609}}, "LAK": {"equal_mean_free_paths": {"field along a": 1.82, "field along c": 4.1, "mean": 2.58}, "equal_relaxation_times": {"field along a": 0.184, "field along c": 1.99, "mean": 0.787}}, "HSE06": {"equal_mean_free_paths": {"field along a": 2.34, "field along c": 3.82, "mean": 2.83}, "equal_relaxation_times": {"field along a": 1.02, "field along c": 1.93, "mean": 1.32}}, "r²SCAN with spin–orbit coupling": {"equal_mean_free_paths": {"field along a": 2.19, "field along c": 3.73, "mean": 2.7}, "equal_relaxation_times": {"field along a": 0.517, "field along c": 1.92, "mean": 0.984}}}, "its_mean_for_equal_paths": {"sign": "All 5 methods with a value have it positive, though they share that assumption.", "range_across_methods_1e-10_m3_C": 0.29, "as_percent_of_their_mean_size": 11.0}, "from_that_mean": {"r²SCAN": {"sign": "as of holes", "Hall_density_1e22_per_cm3": 2.45, "Hall_density_per_atom": 0.521, "Hall_mobility_for_each_nm_of_path_cm2_V_s": 1.12}, "PBEsol": {"sign": "as of holes", "Hall_density_1e22_per_cm3": 2.46, "Hall_density_per_atom": 0.524, "Hall_mobility_for_each_nm_of_path_cm2_V_s": 1.15}, "LAK": {"sign": "as of holes", "Hall_density_1e22_per_cm3": 2.42, "Hall_density_per_atom": 0.515, "Hall_mobility_for_each_nm_of_path_cm2_V_s": 1.11}, "HSE06": {"sign": "as of holes", "Hall_density_1e22_per_cm3": 2.2, "Hall_density_per_atom": 0.468, "Hall_mobility_for_each_nm_of_path_cm2_V_s": 1.23}, "r²SCAN with spin–orbit coupling": {"sign": "as of holes", "Hall_density_1e22_per_cm3": 2.31, "Hall_density_per_atom": 0.492, "Hall_mobility_for_each_nm_of_path_cm2_V_s": 1.19}}, "by_band_in_r²SCAN_for_equal_paths": {"about": "The bands near the Fermi level, upwards in energy, but for those with next to no part. Two that a screw axis sticks together on a face of the zone count as one.", "bands": [{"percent_of_the_conductivity": 0.0, "part_of_the_mean_Hall_coefficient_1e-10_m3_C": 0.012}, {"percent_of_the_conductivity": 33.7, "part_of_the_mean_Hall_coefficient_1e-10_m3_C": 3.44}, {"percent_of_the_conductivity": 66.2, "part_of_the_mean_Hall_coefficient_1e-10_m3_C": -0.907}]}, "magnetoresistance": {"about": "The rise of the resistivity in a field, in % and to no finer than 0.001, for equal paths. It depends only on the field times the path. A mean is over fields and currents along x, y and z. These values have no lab check.", "transverse_mean": {"r²SCAN": {"100 T nm": 1.1, "1000 T nm": 40.0}, "PBEsol": {"100 T nm": 1.3, "1000 T nm": 42.0}, "LAK": {"100 T nm": 1.0, "1000 T nm": 39.0}, "HSE06": {"100 T nm": 0.97, "1000 T nm": 38.0}, "r²SCAN with spin–orbit coupling": {"100 T nm": 1.1, "1000 T nm": 40.0}}, "longitudinal_mean": {"r²SCAN": {"100 T nm": 0.63, "1000 T nm": 22.0}, "PBEsol": {"100 T nm": 0.65, "1000 T nm": 22.0}, "LAK": {"100 T nm": 0.64, "1000 T nm": 23.0}, "HSE06": {"100 T nm": 0.59, "1000 T nm": 22.0}, "r²SCAN with spin–orbit coupling": {"100 T nm": 0.58, "1000 T nm": 21.0}}, "in_r²SCAN_at_100_T_nm": {"field along x": {"current along x": 0.2, "current along y": 0.38, "current along z": 1.7}, "field along y": {"current along x": 0.38, "current along y": 0.2, "current along z": 1.7}, "field along z": {"current along x": 1.3, "current along y": 1.3, "current along z": 1.5}}}, "Fermi_surface": {"r²SCAN": {"rho_lambda_1e-16_ohm_m2": {"along a": 17.2, "along c": 62.0, "mean": 22.7}, "mean_speed_1e5_m_s": 4.27, "ballistic_conductance_1e15_S_m2": {"(001)": 0.163, "(100)": 0.391, "(110)": 0.389, "(101)": 0.38, "(111)": 0.385}}, "PBEsol": {"rho_lambda_1e-16_ohm_m2": {"along a": 17.0, "along c": 55.0, "mean": 22.1}, "mean_speed_1e5_m_s": 4.38, "ballistic_conductance_1e15_S_m2": {"(001)": 0.176, "(100)": 0.394, "(110)": 0.4, "(101)": 0.384, "(111)": 0.395}}, "LAK": {"rho_lambda_1e-16_ohm_m2": {"along a": 17.4, "along c": 70.7, "mean": 23.2}, "mean_speed_1e5_m_s": 4.09, "ballistic_conductance_1e15_S_m2": {"(001)": 0.15, "(100)": 0.387, "(110)": 0.381, "(101)": 0.376, "(111)": 0.377}}, "HSE06": {"rho_lambda_1e-16_ohm_m2": {"along a": 17.3, "along c": 66.5, "mean": 23.0}, "mean_speed_1e5_m_s": 5.62, "ballistic_conductance_1e15_S_m2": {"(001)": 0.156, "(100)": 0.391, "(110)": 0.384, "(101)": 0.38, "(111)": 0.38}}, "r²SCAN with spin–orbit coupling": {"rho_lambda_1e-16_ohm_m2": {"along a": 17.2, "along c": 61.4, "mean": 22.7}, "mean_speed_1e5_m_s": 4.22, "ballistic_conductance_1e15_S_m2": {"(001)": 0.163, "(100)": 0.391, "(110)": 0.389, "(101)": 0.38, "(111)": 0.385}}}, "at_0_K": {"Hall_coefficient_1e-10_m3_C": {"r²SCAN": {"equal_mean_free_paths": {"field along a": 1.75, "field along c": 2.52, "mean": 2.01}, "equal_relaxation_times": {"field along a": 0.479, "field along c": 1.76, "mean": 0.905}}}, "largest_change_of_a_component_with_finer_meshes_and_sheets_in_r²SCAN": {"equal_mean_free_paths": {"1e-10_m3_C": 0.012, "percent_of_the_largest_component": 0.5}, "equal_relaxation_times": {"1e-10_m3_C": 0.004, "percent_of_the_largest_component": 0.2}}}, "copper_calculated_likewise": {"Hall_coefficient_at_295_K_1e-10_m3_C": {"with_the_phonons'_scattering": {"r²SCAN": -0.399, "PBEsol": -0.389, "RPBE": -0.477}, "equal_mean_free_paths": {"r²SCAN": -0.357, "PBEsol": -0.358, "LAK": -0.35, "HSE06": -0.375}, "equal_relaxation_times": {"r²SCAN": -0.452, "PBEsol": -0.453, "LAK": -0.444, "HSE06": -0.472}}, "transverse_magnetoresistance_at_100_T_nm_percent": {"r²SCAN": 0.027, "PBEsol": 0.027, "LAK": 0.027, "HSE06": 0.028}}, "structure_in_r²SCAN": {"conventional_cell": {"lengths_A": [3.8541, 3.8541, 14.3208], "angles_deg": [90.0, 90.0, 90.0]}, "primitive_vectors_A": [[-1.9271, 1.9271, 7.1604], [1.9271, -1.9271, 7.1604], [1.9271, 1.9271, -7.1604]], "fractional_sites": [["Tl", 0.0, 0.0, 0.0], ["Cu", 0.75, 0.25, 0.5], ["Cu", 0.25, 0.75, 0.5], ["Se", 0.3556, 0.3556, 0.0], ["Se", 0.6444, 0.6444, 0.0]]}, "notes_on_the_results": {"doubts": ["In HSE06 the program warned of a possible lower state, with a gap or unpaired spins, though true metals can get that warning too. None was searched for.", "In r²SCAN its ρλ differs 3.6-fold between directions, so a polycrystal's Hall coefficient can lie far from this mean."]}, "run_times": ["r²SCAN relaxation of the crystal, with a search for lower electronic states, in our DFT code (5 atoms): 732 s on 32 vCPUs (Intel Xeon).", "r²SCAN Fermi sheets at 295 K, with their orbits in a magnetic field, in our DFT code (5 atoms): 92 s on 16 vCPUs (Intel Xeon).", "r²SCAN Fermi sheets at 0 K, with their orbits in a magnetic field, in our DFT code, 2 runs (5 atoms): 17 to 103 s each on 16 vCPUs (AMD EPYC, Intel Xeon).", "PBEsol Fermi sheets at 295 K, with their orbits in a magnetic field, in our DFT code (5 atoms): 66 s on 16 vCPUs (AMD EPYC).", "LAK Fermi sheets at 295 K, with their orbits in a magnetic field, in our DFT code (5 atoms): 98 s on 16 vCPUs (Intel Xeon).", "HSE06 Fermi sheets at 295 K, with their orbits in a magnetic field, in our DFT code (5 atoms): 160 s on 16 vCPUs (Intel Xeon).", "r²SCAN with spin–orbit coupling Fermi sheets at 295 K, with their orbits in a magnetic field, in our DFT code (5 atoms): 176 s on 16 vCPUs (Intel Xeon)."]}